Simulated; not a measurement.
{"formula": "GaAl3N4", "space_group": "Cm", "property": "barrier to an ion's migration", "of": {"ion": "N", "charge": -3, "mechanism": "vacancy", "path": "the easiest that leads in all three directions"}, "method": {"name": "r²SCAN in a supercell, on paths from nudged elastic bands in the learned potential PET-MAD", "program": "The DFT code, with UPET 0.3.1 and ASE 3.30 for the paths"}, "notes": ["The barrier is the least energy, above the lowest form of one isolated vacancy, at which the hops that were found join into one network in three directions. The energy to make the vacancy, its binding to other defects, and zero-point motion are left out.", "The supercell has 72 atoms and repeats every 9.4 Å, with the crystal's lattice held. The vacancy is made by removing N³⁻, against a uniform background charge, so no polaron goes with it. A real vacancy may take a lower charge than that.", "The potential's own values come from structures that the learned potential PET-MAD relaxed and DFT didn't. The potential was trained on r²SCAN, and has no notion of charge.", "The limiting hop is that of DFT's path, and needn't be the one that sets the potential's own barrier.", "An element's sites are numbered in the order in which the structure lists them.", "Fixed settings of the search for hops, unless a run says otherwise: BFGS relaxes the defect's forms to 0.015 eV/Å or for 150 steps, whichever comes first. A band starts with 5 to 9 images between its ends, and has springs of 1 eV/Å² and the improved tangent. FIRE moves it to 0.3 eV/Å or for 25 steps, and then, with its top image climbing and looser limits for the others, to 0.04 eV/Å or for 80 steps. A band that passes a resting place is split there. A top image that hasn't settled is then moved on its own, by BFGS. A hop is given up if its ends relax to other places, if over 0.12 eV/Å is left on its top image, or if an atom jumps over 2.2 Å between images. In a larger cell BFGS relaxes each form and saddle to 0.01 eV/Å or for 110 steps, with a saddle kept from moving along its band. Any band still running 120 minutes into the search is stopped, and so is any relaxation at 180 minutes.", "Fixed settings of DFT's correction of a hop: it takes up to 10 quasi-Newton steps, which start from the potential's force constants and move no atom over 0.2 Å. They end once the next is predicted to change the energy by under 0.02 eV, or 0.06 after the last that is allowed, and that change is added. A saddle whose first forces reach 0.15 eV/Å (rms) is also tested by a step off it, if any step is left.", "The remaining notes are on the crystal's structure and ground state.", "The gap in r²SCAN is typically 20 to 30% too narrow, by our tests."], "caution": "Some of these results are doubtful; see the notes after them.", "values": {"barrier_in_all_three_directions_eV": 3.39, "hops_calculated_in_DFT": [{"between": "N2 and N4", "length_Å": 3.06, "direction": "along ⟨011⟩", "saddle_above_the_lowest_form_eV": 3.0}, {"between": "N2 and N4", "length_Å": 3.18, "direction": "along ⟨011⟩", "saddle_above_the_lowest_form_eV": 3.07}, {"between": "N2 and N1", "length_Å": 3.02, "direction": "in the ac plane", "saddle_above_the_lowest_form_eV": 3.27}, {"between": "N2 and N1", "length_Å": 3.17, "saddle_above_the_lowest_form_eV": 3.39}, {"between": "N2 and N3", "length_Å": 3.1, "direction": "in the ac plane", "saddle_above_the_lowest_form_eV": 3.54}, {"between": "N4 and N1", "length_Å": 3.05, "saddle_above_the_lowest_form_eV": 3.6}, {"between": "N1 and N3", "length_Å": 3.12, "direction": "along ⟨011⟩", "saddle_above_the_lowest_form_eV": 3.62}, {"between": "N1 and N3", "length_Å": 3.13, "direction": "along ⟨011⟩", "saddle_above_the_lowest_form_eV": 3.68}, {"between": "N4 and N3", "length_Å": 3.09, "saddle_above_the_lowest_form_eV": 3.71}, {"between": "N2 and N3", "length_Å": 3.09, "saddle_above_the_lowest_form_eV": 3.83}, {"between": "N4 and N1", "length_Å": 3.16, "direction": "in the ac plane", "saddle_above_the_lowest_form_eV": 3.87}], "energy_above_the_lowest_form_eV": {"N2": 0.0, "N4": 0.52, "N1": 0.61, "N3": 0.92}, "neighbours_of_the_moving_ion": {"at_the_limiting_saddle": "1 Ga at 1.78 Å and 1 Al at 1.82 Å", "nearest_other_atom_there": "Al at 2.33 Å", "nearest_Ga_there_had_they_not_moved": "1.47 Å", "nearest_Ga_when_it_is_on_its_lattice_site": "1 at 1.95 Å"}, "by_the_learned_potential_alone": {"barrier_in_all_three_directions_without_size_correction_eV": 5.85, "energies_along_the_limiting_hop_without_size_correction_eV": [0.0, 2.74, 5.9, 4.61, 2.91, 1.46, 0.64], "limiting_hop_bows_by_Å": 0.4}}, "structure": {"cell": {"a": 11.437, "b": 3.125, "c": 5.41, "beta": 118.23}, "sites": [["Ga", "2a", 0, 0, 0], ["Al", "2a", 0.2479, 0, 0.5825], ["Al", "2a", 0.4992, 0, 0.4999], ["Al", "2a", 0.7503, 0, 0.0836], ["N", "2a", 0.1937, 0, 0.1936], ["N", "2a", 0.4357, 0, 0.7633], ["N", "2a", 0.6886, 0, 0.6899], ["N", "2a", 0.9389, 0, 0.2791]], "relaxed_in": "r²SCAN", "starting_structure": "an ordered model of a disordered alloy, made by putting other elements into a structure from the Materials Project or the Crystallography Open Database and relaxing it with the learned potential PET-OMat"}, "ground_state": {"method": "r²SCAN", "program": "dft", "energy_above_hull_meV_per_atom": 5, "magnetic_order": "none"}, "notes_on_the_results": {"notes": ["As the potential relaxes it in this supercell, without DFT, the vacancy is lowest at N2. It is 0.64 eV higher at N4, 0.64 eV higher at N1 and 1.28 eV higher at N3.", "The barrier isn't corrected for the strain between the defect and its periodic copies, which is often worth 0.1 eV. The potential's correction, from a cell of 288 atoms (13.8 Å), wasn't applied, since the potential is too far from r²SCAN here. By a sum over point charges, the charge's interaction with its copies makes the barrier too high by about 1.5 eV divided by the static permittivity, which wasn't calculated.", "On the potential's vacancy and saddle, r²SCAN found forces of 0.71 eV/Å (rms). Relaxing them in r²SCAN moved atoms by up to 0.52 Å. That took 4 steps for the vacancy and 7 steps for the saddle.", "The easiest path, which crosses the crystal along b, takes 2.98 eV, by a calculation that rests partly on structures which only the potential relaxed.", "The saddle that limits the potential's easiest path in the larger cell lies there at 4.09 eV, against 4.43 eV in the supercell, so the cell's size may matter more than usual. The potential's own barrier is rough, as any over 3 eV is, since a potential learns few cells that are so squeezed.", "In the supercell the potential has 4.43 eV for the saddle that limits its own easiest path, and on the same structures, with no atom moved, a second potential, PET-OMat, has 3.71 eV.", "The search follows a limited number of forms and hops, and can miss a lower path. Of 24 candidate hops, 16 were followed to a saddle."]}, "run_times": {"this_property": ["The learned potential PET-MAD, relaxations and nudged elastic bands for a vacancy's hops (71 atoms, at least 16 paths, minima and saddles relaxed again with 287 atoms): 11 min on 16 vCPUs (Intel Xeon).", "The learned potential PET-MAD, finite-difference Hessian to precondition DFT's steps, 15 runs (71 atoms): 39 to 70 s each on 4 vCPUs, summing to 13 min.", "r²SCAN single point, 114 runs (71 atoms, 1 k-point, charged cell): 9 to 27 s each on 4 vCPUs, summing to 28 min.", "Together these used 5.7 vCPU-hours."]}}